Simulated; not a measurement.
{"formula": "InP", "space_group": "P6_3mc", "property": "lattice thermal conductivity", "of": {"temperature_K": 600}, "method": {"name": "the phonons' Boltzmann equation with three-phonon, four-phonon and isotope scattering, and wave-like tunnelling between branches, on forces from r²SCAN+rVV10", "program": "The DFT code, phono3py 4.13 and FourPhonon 1.3, with our own scripts for the force constants", "known_error": "In our test of r²SCAN near 300 K on 44 crystals that are bonded in three dimensions, it lay typically 13% above single crystals' measured values and 50% above polycrystals', and one in ten was off by a factor of 2."}, "notes": ["The conductivity is a mean over directions, for the perfect lattice as it is at 0 K, whether or not that survives to this temperature.", "The force constants were fitted to the forces in 108 randomly displaced supercells, with Born charges found by perturbation theory with r²SCAN.", "The strongest bonds set the cubic forces' share, which says little of a loosely held atom.", "The carriers' medians are weighted by the heat that each mode carries, and that of the free path needn't be the product of the other two. These medians follow whichever modes still carry the heat, so more scattering can raise them.", "Branches are counted from the lowest at each wavevector.", "The phonons' mesh has 3,971 wavevectors, and a listed mode's share of the heat is that of all its equivalent wavevectors together. The modes nearest Γ also stand for the longer waves that the mesh misses, so their shares, and those of the lowest frequencies, depend on the mesh. The four-phonon rates are sampled at random, so the lifetime and share of a mode that is scattered mostly that way can be far off.", "The grains' walls are taken to scatter every phonon.", "Wavevectors q are in the reciprocal axes of the conventional cell.", "The remaining notes are on the crystal's structure and ground state.", "The gap in r²SCAN+rVV10 is typically 20 to 30% too narrow, by our tests."], "values": {"conductivity_W_per_m_K": 21, "conductivity_by_axis_W_per_m_K": {"a": 21, "b": 21, "c": 22}, "isotopically_pure_conductivity_W_per_m_K": 21, "conductivity_in_100_nm_grains_W_per_m_K": 8.3, "lattice_thermal_diffusivity_mm2_per_s": 13, "isochoric_heat_capacity_MJ_per_m3_K": 1.58, "heat_carriers": {"median_free_path_nm": 200, "median_speed_km_per_s": 2.4, "median_lifetime_ps": 94, "percent_of_heat_capacity_that_carries_half_the_heat": 1.3}, "frequency_below_which_heat_is_carried_cm-1": {"50%": 47, "90%": 99}, "percent_of_heat_by_frequency_cm-1": {"0 to 20": 11, "20 to 40": 27, "40 to 60": 28, "60 to 80": 17, "80 to 100": 7, "100 to 120": 5, "over 120": 4}, "percent_of_heat_by_branch": {"1": 24, "2": 29, "3": 22, "4": 7, "5": 15, "6": 1, "7 to 12": 1}, "modes_that_carry_the_most_heat": [{"branch": 3, "at": "q = (1/19, 0, 0)", "equivalent_wavevectors": 6, "frequency_cm-1": 24, "speed_km_per_s": 4.9, "lifetime_ps": 430, "percent_of_heat": 5.4}, {"branch": 3, "at": "q = (1/19, 0, 1/11)", "equivalent_wavevectors": 12, "frequency_cm-1": 32, "speed_km_per_s": 4.7, "lifetime_ps": 180, "percent_of_heat": 3.7}, {"branch": 2, "at": "q = (1/19, 0, 1/11)", "equivalent_wavevectors": 12, "frequency_cm-1": 19, "speed_km_per_s": 3.0, "lifetime_ps": 360, "percent_of_heat": 2.9}, {"branch": 2, "at": "q = (1/19, 0, 0)", "equivalent_wavevectors": 6, "frequency_cm-1": 13, "speed_km_per_s": 2.5, "lifetime_ps": 790, "percent_of_heat": 2.6}, {"branch": 1, "at": "q = (1/19, 0, 1/11)", "equivalent_wavevectors": 12, "frequency_cm-1": 16, "speed_km_per_s": 2.4, "lifetime_ps": 440, "percent_of_heat": 2.4}, {"branch": 3, "at": "q = (1/19, 0, 2/11)", "equivalent_wavevectors": 12, "frequency_cm-1": 51, "speed_km_per_s": 4.8, "lifetime_ps": 130, "percent_of_heat": 2.1}, {"branch": 3, "at": "q = (0, 0, 1/11)", "equivalent_wavevectors": 2, "frequency_cm-1": 25, "speed_km_per_s": 5.5, "lifetime_ps": 270, "percent_of_heat": 1.4}, {"branch": 3, "at": "q = (1/19, 1/19, 1/11)", "equivalent_wavevectors": 12, "frequency_cm-1": 45, "speed_km_per_s": 4.4, "lifetime_ps": 94, "percent_of_heat": 1.4}], "heat_capacity_weighted_anharmonic_linewidth_percent_of_frequency": 0.8, "cubic_forces_at_classical_thermal_displacements_percent_of_harmonic": 25, "four_phonon_percent_of_heat_carrying_phonons_scattering": 43, "tunnelling_percent_of_conductivity": 0}, "structure": {"cell": {"a": 4.155, "c": 6.82}, "sites": [["In", "2b", "1/3", "2/3", 0], ["P", "2b", "1/3", "2/3", 0.3745]], "relaxed_in": "r²SCAN+rVV10", "starting_structure": "a calculated one from the Open Quantum Materials Database"}, "ground_state": {"method": "r²SCAN+rVV10", "program": "dft", "energy_above_hull_meV_per_atom": 0, "magnetic_order": "none"}, "notes_on_the_results": {"notes": ["The conductivity would be 136% higher without four-phonon scattering, and 1% lower in the relaxation-time approximation. The rise without four-phonon scattering is more than those collisions' share suggests, partly since it rests on modes with little other scattering, which are sampled coarsely.", "Our own correction for the longest sound waves, which phono3py's mesh samples poorly, gives 9% of the conductivity.", "A separate calculation of its harmonic spectrum, by frozen waves, found no imaginary mode at its own wavevectors."]}, "run_times": {"this_property": ["Drawing of randomly displaced supercells: 1 s on 4 vCPUs (AMD EPYC).", "r²SCAN+rVV10 single point, 48 runs: from 4 s (32 atoms, 2×2×2 k-mesh) to 20 s (32 atoms, 36 k-points) on 16 vCPUs, summing to 7.3 min.", "r²SCAN+rVV10 single point, 64 runs: from 7 s (16 atoms, 2×2×2 k-mesh) to 17 s (28 atoms, 8 k-points) on 4 vCPUs (AMD EPYC), summing to 13 min.", "r²SCAN DFPT permittivity and Born charges with their ground state (4 atoms, 320 k-points, 847-point k-mesh for the density and further k-points of its own for the field's response): 66 s on 4 vCPUs (AMD EPYC).", "phono3py and FourPhonon, phonon Boltzmann transport with three-phonon scattering and randomly sampled four-phonon processes, after a fit of force constants to given forces (4 atoms, 3,971 three-phonon q-points): 5.0 min on 16 vCPUs (AMD EPYC).", "Together these used 4.2 vCPU-hours."]}}